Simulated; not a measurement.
{"formula": "AgMgInSe3", "space_group": "Cm", "property": "piezoelectric response", "method": {"name": "r²SCAN+rVV10, from the Berry phases and stresses of strained cells, the Born charges and the vibrations at Γ, at 0 K, with the response to a field in r²SCAN", "program": "dft", "known_error": "In our tests of r²SCAN on three crystals like wurtzite, d₃₃ was 2 to 20% from the measured one, and a soft crystal's coefficients, or those whose electrons' and atoms' parts largely cancel, can be much further off."}, "notes": ["The coefficients are the independent ones of one domain, in Voigt's notation, with x along a and y in the plane of a and b. e is for a held strain, and d for a free crystal.", "The remaining notes are on the crystal's structure and ground state.", "r²SCAN+rVV10 puts Cu's and Ag's filled d levels too high, so such a compound's gap is typically 0.6 to 1.1 eV too narrow, and can close."], "structure": {"cell": {"a": 14.105, "b": 4.231, "c": 6.042, "beta": 115.62}, "sites": [["Ag", "2a", 0, 0, 0], ["Mg", "2a", 0.3367, 0, 0.3397], ["In", "2a", 0.6652, 0, 0.652], ["Se", "2a", 0.1716, 0, 0.9194], ["Se", "2a", 0.4973, 0, 0.2547], ["Se", "2a", 0.8312, 0, 0.5721]], "relaxed_in": "r²SCAN+rVV10", "starting_structure": "a calculated one, made by putting other elements into a structure from the Materials Project or the Crystallography Open Database and relaxing it with the learned potential PET-OMat"}, "values": {"largest_longitudinal_e_C_per_m2": 0.29, "largest_longitudinal_d_pC_per_N": 7.4, "largest_shear_d_pC_per_N": 12.7, "size_of_hydrostatic_d_pC_per_N": 0.5, "largest_longitudinal_g_mV_m_per_N": 92.1, "largest_thickness_coupling_k2_percent": 1.4, "largest_shear_thickness_coupling_k2_percent": 3.9, "largest_clamped_film_e31f_C_per_m2": 0.28, "largest_harvesting_figure_GPa": 1.0, "e_C_per_m2": {"e11": 0.25, "e12": -0.11, "e13": -0.14, "e15": -0.08, "e24": 0.13, "e26": -0.09, "e31": -0.05, "e32": 0.18, "e33": -0.17, "e35": -0.14}, "d_pC_per_N": {"d11": 6.2, "d12": -2.4, "d13": -4.0, "d15": -3.9, "d24": 5.9, "d26": -6.4, "d31": -0.6, "d32": 5.1, "d33": -4.9, "d35": -6.1}, "elastic_constants_GPa": {"C11": 81.2, "C12": 37.0, "C13": 42.0, "C22": 75.0, "C23": 43.5, "C33": 68.1, "C44": 16.8, "C55": 14.4, "C66": 9.0, "C15": -2.2, "C25": -4.8, "C35": 6.1, "C46": -5.1}}, "ground_state": {"method": "r²SCAN+rVV10", "program": "dft", "energy_above_hull_meV_per_atom": 26, "magnetic_order": "none"}, "notes_on_the_results": {"notes": ["The longitudinal e is largest in size along (x, y, z) = (0.43, 0.00, 0.90), at −0.29 C/m². Of that, +0.56 comes from the electrons with the atoms held, and −0.85 from the atoms' shifts.", "A plate's most nearly longitudinal thickness vibration has a coupling k² of up to 1.4%, with the plate's normal along (x, y, z) = (0.41, 0.00, 0.91). Along it, the static permittivity with the cell held is 8.8, and the stiffness against stretching is 76 GPa. A shear thickness vibration's k² is up to 3.9%, with the normal along (x, y, z) = (0.87, 0.00, 0.49). Its motion is along (x, y, z) = (−0.48, 0.00, 0.88), with an e of 0.25 C/m² in size and a stiffness at zero field of 19.5 GPa. The static permittivity along that normal is 8.7.", "In a film that its substrate holds in the plane, the transverse coefficient e₃₁,f, which is the charge on its faces for a stretch in the plane, is up to 0.28 C/m² in size, with the film's normal along (x, y, z) = (0.43, 0.00, 0.90). With that normal, e₃₁,f is +0.28 C/m² for a stretch along (x, y, z) = (0.90, 0.00, −0.43), against +0.27 for one across that. Of the +0.28, −0.62 comes from the electrons with the atoms held, and +0.90 from the atoms' shifts. The harvesting figure e₃₁,f²/ε is up to 1.0 GPa, with the normal along (x, y, z) = (0.43, 0.00, 0.90), where the film's relative permittivity is 8.9.", "In size, the largest longitudinal d is 7.4 pC/N, along (x, y, z) = (0.40, 0.00, 0.92). The largest voltage coefficient g of a plate with electrodes on its faces, which is d over the free crystal's permittivity, both along its normal, is 92.1 mV m/N, along (x, y, z) = (0.40, 0.00, 0.92). The largest shear coefficient of any cut is 12.7 pC/N in size, with the field along (x, y, z) = (0.86, 0.00, 0.50), and the shear in a plane that contains the field. The hydrostatic coefficient, which is the polarisation that an equal pressure on all sides gives, is 0.5 pC/N in size."]}, "run_times": {"this_property": ["r²SCAN+rVV10 finite-difference Γ-point phonons with their ground state (6 atoms, 243 k-points): 2.0 min on 16 vCPUs (AMD EPYC).", "r²SCAN DFPT permittivity and Born charges with their ground state (6 atoms, 243 k-points, further k-points of its own for the field's response): 55 s on 16 vCPUs (AMD EPYC).", "r²SCAN+rVV10 single point with Berry-phase polarisation, 9 runs (6 atoms, 968 k-points): 51 to 82 s each on 16 vCPUs (AMD EPYC), summing to 9.8 min.", "Together these used 3.4 vCPU-hours."]}}